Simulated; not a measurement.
{"formula": "BaCoCm2S5", "space_group": "I4/mcm", "property": "electric field gradients and quadrupole couplings", "method": {"name": "r²SCAN", "program": "dft", "known_error": "In our tests on 74 crystals, none a known magnet or with a U, 83 quadrupole couplings lay typically 10% from the measured ones, but small ones can be far off, and in four salts with nearly degenerate d orbitals Fe's Mössbauer splittings were mostly 1.6 to 3 times too large."}, "notes": ["The gradients are for atoms at rest. Vzz is the tensor's principal value of largest size. A coupling is the size of eQVzz/h, for the isotope's tabulated quadrupole moment Q (Stone, IAEA, INDC(NDS)-0833, 2021). A site's number counts its element's sites in the structure's order.", "Spin–orbit coupling is left out, which can move the gradients at and beside Cm. In our tests it moved some heavy elements' by next to nothing, and Bi's in Bi₂Se₃ by over half.", "The gradients are those of the magnetic state, whose order, uneven filling of the orbitals or slight distortion can give a site a gradient or an asymmetry that the structure's symmetry forbids. Where it makes a site's atoms differ, the largest is given. An NQR line leaves out the hyperfine field of that order, which would split it.", "The remaining notes are on the crystal's structure and ground state.", "Nearly all the compounds of Cm from which the hull is built are copies of like elements' compounds, so a missing competing phase is likelier than usual.", "r²SCAN can choose the wrong magnetic order, or give one to a crystal that really has none."], "caution": "The crystal's structure or ground state is in some doubt; see the notes after the results.", "values": {"sites": {"Ba": {"Vzz_1e21_V_per_m2": -3.59, "asymmetry": 0.0, "isotope": "137Ba", "quadrupole_coupling_size_MHz": 20.5, "highest_NQR_line_MHz": 10.3}, "Co": {"Vzz_1e21_V_per_m2": -4.34, "asymmetry": 0.0, "Vzz_axis": "along c", "isotope": "59Co", "quadrupole_coupling_size_MHz": 44.0, "highest_NQR_line_MHz": 9.44}, "Cm": {"Vzz_1e21_V_per_m2": null}, "S1": {"Vzz_1e21_V_per_m2": -3.29, "asymmetry": 0.0, "isotope": "33S", "quadrupole_coupling_size_MHz": 5.53, "highest_NQR_line_MHz": 2.76}, "S2": {"Vzz_1e21_V_per_m2": 2.44, "asymmetry": 0.54, "isotope": "33S", "quadrupole_coupling_size_MHz": 4.09, "highest_NQR_line_MHz": 2.14}}}, "structure": {"cell": {"a": 7.77, "c": 13.503}, "sites": [["Ba", "4a", 0, 0, 0.25], ["Co", "4b", 0, 0.5, 0.25], ["Cm", "8h", 0.1626, 0.6626, 0], ["S", "4c", 0, 0, 0], ["S", "16l", 0.1472, 0.6472, 0.3659]], "relaxed_in": "r²SCAN", "starting_structure": "a guess, made by putting other elements into another crystal's structure, with its cell estimated from like compounds, by learned potentials and a fit to DFT's volumes"}, "ground_state": {"method": "r²SCAN", "program": "dft", "energy_above_hull_meV_per_atom": 20, "magnetic_order": "antiferromagnetic"}, "notes_on_the_results": {"notes": ["In 10²¹ V/m², Vzz comes out as −9.25 (asymmetry 0.66) at Cm. That isn't given as a value, since the f shell may be partly filled, and this calculation can't be relied on for which of its orbitals are filled.", "By Löwdin's projections, Co's d orbitals hold 7.50 electrons, and dxy + dx²−y² − (dxz + dyz)/2 − dz² is −0.06, with z along the axis of Vzz. These counts move charge from anions to cations, so they compare only between sites with like neighbours, and to about 0.03 electron. A positive imbalance makes Vzz more positive, but uneven p orbitals, which aren't counted, often outweigh it.", "The remaining notes are on the crystal's structure and ground state.", "The ground state's band edges weren't searched for again with spin–orbit coupling, so its gap with that may be too wide.", "Without a U, the gap in r²SCAN of a compound with moments on an open d shell can be several times too narrow."]}, "run_times": {"this_property": ["r²SCAN single point with electric field gradients (36 atoms, 75 k-points, spin-polarised): 54 s on 16 vCPUs (Intel Xeon).", "r²SCAN single point (36 atoms, 75 k-points, spin-polarised): 66 s on 16 vCPUs (Intel Xeon).", "Together these used 32 vCPU-minutes."]}}